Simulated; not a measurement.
{"formula": "K3Mn2Br2F5", "space_group": "I4/mmm", "property": "relaxed structure and formation energy", "method": {"name": "r²SCAN+U (U = 1.7 eV on Mn)", "program": "dft", "known_error": "On oxides and halides with a U in our tests, it missed measured formation enthalpies by 0.03 eV per atom and volumes by 1% on average. Its competing phases and elements may have used any of our builds. Put on one zero, their energies agreed within 0.13 meV per atom in nine of ten, but about one magnetic run in fifty ended in another state."}, "notes": ["A learned potential took the relaxation's first steps, and DFT finished it. No distortion of lower symmetry was looked for, except any that an order of spins or orbitals brings, so the crystal may be unstable against one.", "The hull is built from a list of measured and predicted phases of these elements, in the same method. Most of those were relaxed by a learned potential and then loosely by DFT, which in a few left the potential's cell as it was.", "The energies of the metals with a U, and of O₂, F₂ and Cl₂, each have a shift that is fitted to measured formation enthalpies.", "In our tests on fluorides of Cr and Co, the method favoured the metal's higher valence by about 0.2 eV per metal atom, which bears on the energy above the hull.", "A label such as K1 counts that element's sites, in the structure's order.", "The formation energy is relative to bcc K, Mn's fitted energy, solid Br₂ and F₂'s fitted energy.", "Our list of phases has no other structure of this formula, so none was compared.", "Its gap is called direct or indirect in the zone of the magnetic cell, which is twice as large as the crystal's primitive cell and folds its bands.", "In our tests on five chlorides and bromides, the gap in r²SCAN with a U was up to 1.5 eV too narrow. We have tested no fluoride, whose gap may be several eV too narrow.", "r²SCAN+U can choose the wrong magnetic order, or give one to a crystal that really has none."], "structure": {"cell": {"a": 4.321, "c": 24.413}, "sites": [["K", "2a", 0, 0, 0], ["K", "4e", 0, 0, 0.1617], ["Mn", "4e", 0, 0, 0.4152], ["Br", "4e", 0, 0, 0.3062], ["F", "2b", 0, 0, 0.5], ["F", "8g", 0, 0.5, 0.0816]], "relaxed_in": "r²SCAN+U (U = 1.7 eV on Mn)", "before_relaxation": {"source": "a calculated one from the Alexandria database", "space_group": "I4/mmm", "cell": {"a": 4.386, "c": 24.981}, "sites": [["K", "2a", 0, 0, 0], ["K", "4e", 0, 0, 0.1631], ["Mn", "4e", 0, 0, 0.4158], ["Br", "4e", 0, 0, 0.3079], ["F", "2b", 0, 0, 0.5], ["F", "8g", 0, 0.5, 0.0819]]}}, "values": {"formation_energy_eV_per_atom": -2.646, "energy_above_hull_meV_per_atom": 20, "band_gap_eV": 4.39, "gap_is_direct": false, "least_direct_gap_eV": 4.59, "density_g_per_cm3": 3.51, "volume_Å3_per_atom": 18.99, "magnetic_order": "antiferromagnetic", "kind_of_order_is_decided_in_this_method": true, "net_moment_μB_per_formula_unit": 0.0, "dimensions_of_bonding": 3, "is_polar": false, "nearest_neighbours_Å": {"Mn–F": 2.07, "Mn–Br": 2.66, "K–F": 2.92}, "neighbours": {"K1": "12 F (8 at 2.94 and 4 at 3.06 Å) [KF₁₂ cuboctahedron]", "K2": "4 F at 2.92 Å and 5 Br (4 at 3.15 and 1 at 3.53 Å)", "Mn": "5 F (1 at 2.07 and 4 at 2.16 Å) and 1 Br at 2.66 Å [MnF₅Br octahedron]", "Br": "1 Mn at 2.66 Å and 5 K (4 at 3.15 and 1 at 3.53 Å)", "F1": "2 Mn at 2.07 Å (180° apart) and 4 K at 3.06 Å", "F2": "2 Mn at 2.16 Å (176° apart) and 4 K (2 at 2.92 and 2 at 2.94 Å)"}, "shortest_distances_of_other_pairs_Å": {"K–Mn": 3.59, "K–K": 3.95}, "lowest_mixture_of_other_formulas": [{"formula": "KMnF3", "space_group": "Pm-3m", "share_of_atoms": 0.417, "formation_energy_eV_per_atom": -3.035, "structure_is_from": "the Materials Project"}, {"formula": "KBr", "space_group": "Fm-3m", "share_of_atoms": 0.333, "formation_energy_eV_per_atom": -1.988, "structure_is_from": "the Materials Project"}, {"formula": "MnF2", "space_group": "P4_2/mnm", "share_of_atoms": 0.25, "formation_energy_eV_per_atom": -2.953, "structure_is_from": "the Materials Project"}], "energy_above_that_mixture_meV_per_atom": 20}, "notes_on_the_results": {"notes": ["Through its 1 Br and 5 F, Mn shares corners with 5 Mn (Mn–F–Mn 176 to 180°). That count leaves out K.", "Occupations of the d shells' natural orbitals, out of 1 for each spin, with U = 1.7 eV on Mn: Mn, majority 1.00 × 3, 0.99 × 2 and minority 0.08, 0.07, 0.03 × 2, 0.02."]}, "run_times": {"relaxation_and_ground_state": ["The learned potential PET-OMat, first guess at the structure, which DFT may not use (12 atoms): 6 s on 4 vCPUs (Intel Xeon).", "r²SCAN+U single point, 12 runs (spin-polarised): from 5 s (12 atoms, 25 k-points, light settings) to 41 s (12 atoms, 200 k-points) on 4 vCPUs (Intel Xeon), summing to 2.9 min.", "r²SCAN+U single point, 3 runs (24 atoms, spin-polarised): from 5 s (36 k-points, light settings) to 25 s (100 k-points) on 16 vCPUs (Intel Xeon), summing to 42 s.", "r²SCAN+U relaxation (12 atoms, 49 k-points, spin-polarised, 6 steps): 18 s on 4 vCPUs (Intel Xeon).", "r²SCAN+U single point with band energies, 3 runs (24 atoms, 100 k-points, spin-polarised): from 24 s (bands at 18 k-points) to 28 s (bands at 49 k-points) on 16 vCPUs (Intel Xeon), summing to 76 s.", "Together these used 45 vCPU-minutes."]}}